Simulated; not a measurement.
{"formula": "NaRa2NpO6", "space_group": "Fm-3m", "property": "electric field gradients and quadrupole couplings", "method": {"name": "r²SCAN", "program": "dft", "known_error": "In our tests on 74 crystals, 83 quadrupole couplings of various elements lay typically 10% from the measured ones, and within 25% four times in five, though small ones can be far off."}, "notes": ["The gradients are for atoms at rest. Vzz is the tensor's principal value of largest size. A coupling is the size of eQVzz/h, for the isotope's tabulated quadrupole moment Q (Stone, IAEA, INDC(NDS)-0833, 2021).", "Spin–orbit coupling is left out, which can move the gradients at and beside Np. In our tests it moved some heavy elements' by next to nothing, and Bi's in Bi₂Se₃ by over half.", "The remaining notes are on the crystal's structure and ground state.", "Nearly all the compounds of Ra from which the hull is built are copies of like elements' compounds, so a missing competing phase is likelier than usual.", "Where empty 5f levels set the gap, that in r²SCAN can be far narrower than a hybrid functional's, and we haven't tested it against measurement.", "With spin–orbit coupling a gap in r²SCAN is usually too narrow, so it needn't be nearer the real one than the gap without."], "structure": {"cell": {"a": 8.684}, "sites": [["Na", "4a", 0, 0, 0], ["Ra", "8c", 0.25, 0.25, 0.25], ["Np", "4b", 0.5, 0.5, 0.5], ["O", "24e", 0.2684, 0, 0]], "relaxed_in": "r²SCAN", "starting_structure": "a guess, made by putting other elements into another crystal's structure, with its cell estimated from like compounds, by learned potentials and a fit to DFT's volumes"}, "values": {"sites": {"Na": {"Vzz_1e21_V_per_m2": 0.0}, "Ra": {"Vzz_1e21_V_per_m2": 0.0}, "Np": {"Vzz_1e21_V_per_m2": 0.0}, "O": {"Vzz_1e21_V_per_m2": 2.27, "asymmetry": 0.0, "Vzz_axis": "along ⟨100⟩ (towards a neighbouring Np)", "isotope": "17O", "quadrupole_coupling_size_MHz": 1.41, "highest_NQR_line_MHz": 0.422}}}, "ground_state": {"method": "r²SCAN", "program": "dft", "energy_above_hull_meV_per_atom": 0, "magnetic_order": "none"}, "notes_on_the_results": {"notes": ["Among the atoms of O, Vzz lies along 3 different directions.", "By Löwdin's projections, O's p orbital along the axis of Vzz holds 1.53 electrons, and the two across it 1.63 each on average. These counts move charge from anions to cations, so they compare only between sites with like neighbours, and to about 0.03 electron. In our tests an imbalance of under 0.2 electron followed the gradient poorly."]}, "run_times": {"this_property": ["r²SCAN single point with electric field gradients (10 atoms, 6×6×6 k-mesh): 18 s on 4 vCPUs (Intel Xeon).", "r²SCAN single point (10 atoms, 6×6×6 k-mesh): 12 s on 4 vCPUs (Intel Xeon).", "Together these used 2.0 vCPU-minutes."]}}